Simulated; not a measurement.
{"formula": "ScMgPdCu", "space_group": "F-43m", "property": "plasma frequency and Fermi velocity", "method": {"name": "r²SCAN", "program": "The DFT code and BoltzTraP2 26.3.1", "known_error": "In our tests on 28 metals, its plasma frequencies missed the measured ones by 13% in the median and were mostly too high, most of all in the magnets Fe and FeSn, at 1.7 and 2.6 times the measured."}, "notes": ["BoltzTraP2 interpolated the bands from 120 irreducible k-points. The sums over the Fermi surface are at 300 K, without spin–orbit coupling. The plasma frequency is Drude's, unscreened. All electrons are taken to have one mean free path λ, which isn't calculated. Correlations that make electrons heavier are left out."], "structure": {"cell": {"a": 6.415}, "sites": [["Sc", "4a", 0, 0, 0], ["Mg", "4b", 0.5, 0.5, 0.5], ["Pd", "4c", 0.25, 0.25, 0.25], ["Cu", "4d", 0.75, 0.75, 0.75]], "relaxed_in": "r²SCAN", "starting_structure": "a calculated one from the Open Quantum Materials Database"}, "values": {"plasma_frequency_eV": 6.44, "rms_fermi_velocity_1e5_m_per_s": 6.56, "resistivity_times_mean_free_path_1e-16_ohm_m2": 8.29}, "ground_state": {"method": "r²SCAN", "program": "dft", "energy_above_hull_meV_per_atom": 26, "magnetic_order": "none"}, "notes_on_the_results": {"notes": ["On their own k-mesh, these sums have 0.61 states per eV and atom at the Fermi level."]}, "run_times": {"this_property": ["r²SCAN single point with band energies, 3 runs (4 atoms, 9×9×9 k-mesh): from 6 s (bands at 47 k-points) to 15 s (bands at 320 k-points) on 4 vCPUs (AMD EPYC), summing to 31 s.", "BoltzTraP2, band interpolation and Boltzmann transport, 2 runs (4 atoms, 4 bands): 9 s (120 irreducible k-points) and 16 s (47 irreducible k-points) on 4 vCPUs (AMD EPYC).", "Together these used 3.7 vCPU-minutes."]}}